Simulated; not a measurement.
{"formula": "Li2CoGeS4", "space_group": "Pc", "property": "Bader charges", "method": {"name": "r²SCAN, with Bader's analysis of the density", "program": "our DFT code", "known_error": "In our tests on over 100 crystals, our DFT code's and VASP's mean charges of an element differed by 0.01 e in the median, and by about 0.3 e at most, in perchlorates, where our DFT code's match a calculation with all the electrons."}, "notes": ["A Bader charge is not an oxidation state: in a salt it's usually smaller, and in an alloy it also counts how the atoms share the space.", "Our own script averages the atoms' charges, and gives any maximum of the density on a bond between two like atoms of a non-metal or metalloid to those atoms.", "The remaining notes are on the crystal's structure and ground state.", "r²SCAN can choose the wrong magnetic order, or give one to a crystal that really has none."], "caution": "The crystal's structure or ground state is in some doubt; see the notes after the results.", "values": {"mean_charges_e": {"Li": 0.89, "Co": 0.96, "Ge": 1.44, "S": -1.04}, "mean_basin_volumes_Å3": {"Li": 3.7, "Co": 13.1, "Ge": 13.0, "S": 31.3}}, "structure": {"cell": {"a": 6.215, "b": 6.517, "c": 9.993, "beta": 128.37}, "sites": [["Li", "2a", 0, 0.1587, 0], ["Li", "2a", 0.2518, 0.331, 0.7559], ["Co", "2a", 0.7422, 0.3227, 0.2477], ["Ge", "2a", 0.494, 0.1767, 0.5021], ["S", "2a", 0.1271, 0.1913, 0.4937], ["S", "2a", 0.3919, 0.3198, 0.2673], ["S", "2a", 0.6178, 0.1478, 0.0121], ["S", "2a", 0.8394, 0.3428, 0.7341]], "relaxed_in": "r²SCAN", "starting_structure": "a calculated one from the Materials Cloud three-dimensional crystals database, as copied in the data set Massive Atomic Diversity"}, "ground_state": {"method": "r²SCAN", "program": "our DFT code", "energy_above_hull_meV_per_atom": 0, "magnetic_order": "antiferromagnetic"}, "notes_on_the_results": {"notes": ["The remaining notes are on the crystal's structure and ground state.", "Without a U, the gap in r²SCAN of a compound with moments on an open d shell can be several times too narrow."]}, "run_times": {"this_property": ["Our DFT code, r²SCAN single point with Bader charges (32 atoms, 60 k-points, spin-polarised): 97 s on 16 vCPUs (AMD EPYC)."]}}